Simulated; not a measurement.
{"formula": "ScAuZn2", "space_group": "Fm-3m", "property": "plasma frequency and Fermi velocity", "method": {"name": "r²SCAN", "program": "The DFT code and BoltzTraP2 26.3.1", "known_error": "In our tests on 28 metals, its plasma frequencies missed the measured ones by 13% in the median and were mostly too high, most of all in the magnets Fe and FeSn, at 1.7 and 2.6 times the measured."}, "notes": ["BoltzTraP2 interpolated the bands from 120 irreducible k-points. The sums over the Fermi surface are at 300 K, without spin–orbit coupling. The plasma frequency is Drude's, unscreened. All electrons are taken to have one mean free path λ, which isn't calculated. Correlations that make electrons heavier are left out."], "structure": {"cell": {"a": 6.356}, "sites": [["Sc", "4a", 0, 0, 0], ["Au", "4b", 0.5, 0.5, 0.5], ["Zn", "8c", 0.25, 0.25, 0.25]], "relaxed_in": "r²SCAN", "starting_structure": "a calculated one from the Materials Project"}, "values": {"plasma_frequency_eV": 4.86, "rms_fermi_velocity_1e5_m_per_s": 7.22, "resistivity_times_mean_free_path_1e-16_ohm_m2": 15.3}, "ground_state": {"method": "r²SCAN", "program": "dft", "energy_above_hull_meV_per_atom": 42, "magnetic_order": "none"}, "notes_on_the_results": {"notes": ["On their own k-mesh, these sums have 0.28 states per eV and atom at the Fermi level."]}, "run_times": {"this_property": ["r²SCAN single point with band energies, 3 runs (4 atoms, 9×9×9 k-mesh): from 7 s (bands at 56 k-points) to 12 s (bands at 320 k-points) on 4 vCPUs (Intel Xeon), summing to 29 s.", "BoltzTraP2, band interpolation and Boltzmann transport, 2 runs (4 atoms, 4 bands): 8 s (56 irreducible k-points) and 9 s (120 irreducible k-points) on 4 vCPUs (AMD EPYC).", "Together these used 3.1 vCPU-minutes."]}}